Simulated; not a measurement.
{"formula": "Ba3Ta5O15", "space_group": "P4/mbm", "property": "Bader charges", "method": {"name": "r²SCAN, with Bader's analysis of the density", "program": "our DFT code", "known_error": "In our tests on over 100 crystals, our DFT code's and VASP's mean charges of an element differed by 0.01 e in the median, and by about 0.3 e at most, in perchlorates, where our DFT code's match a calculation with all the electrons."}, "notes": ["Sites are numbered by element in the order of the structure's list, and are given only where an element's atoms differ by 0.05 e or more.", "A Bader charge is not an oxidation state: in a salt it's usually smaller, and in an alloy it also counts how the atoms share the space.", "Our own script averages the atoms' charges, and gives any maximum of the density on a bond between two like atoms of a non-metal or metalloid to those atoms.", "Electrons between the atoms, as in an electride, count as an atom's unless the density has a maximum there.", "The values leave out spin–orbit coupling."], "caution": "The crystal's structure or ground state is in some doubt; see the notes after the results.", "structure": {"cell": {"a": 12.636, "c": 3.982}, "sites": [["Ba", "2a", 0, 0, 0], ["Ba", "4g", 0.1693, 0.6693, 0], ["Ta", "2c", 0, 0.5, 0.5], ["Ta", "8j", 0.0766, 0.2131, 0.5], ["O", "2d", 0, 0.5, 0], ["O", "4h", 0.2813, 0.7813, 0.5], ["O", "8i", 0.0779, 0.2084, 0], ["O", "8j", 0.0067, 0.6563, 0.5], ["O", "8j", 0.0683, 0.8595, 0.5]], "relaxed_in": "r²SCAN", "starting_structure": "a calculated one from the Materials Project"}, "values": {"mean_charges_e": {"Ba": 1.63, "Ta": 2.97, "O": -1.32}, "charges_of_unlike_sites_e": {"Ba1": 1.57, "Ba2": 1.66}, "mean_basin_volumes_Å3": {"Ba": 22.4, "Ta": 9.2, "O": 13.6}}, "ground_state": {"method": "r²SCAN", "program": "our DFT code", "energy_above_hull_meV_per_atom": 0, "magnetic_order": "none"}, "notes_on_the_results": {"notes": ["The remaining notes are on the crystal's structure and ground state.", "The ground state's Fermi level lies about 0.5 eV above a gap of about 3.0 eV, with 2 electrons between them for every 46 atoms. A functional without exact exchange, or a high symmetry, can spread out a carrier that the real crystal traps."]}, "run_times": {"this_property": ["Our DFT code, r²SCAN single point with Bader charges (46 atoms, 144 k-points): 38 s on 16 vCPUs (Intel Xeon)."]}}